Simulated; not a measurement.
{"formula": "Fe2TeS3", "space_group": "Pm", "property": "band gap", "method": {"name": "HSE06, without phonons or spin–orbit coupling", "program": "dft", "known_error": "In our tests HSE06 left no gap in two magnets that are measured to have one of about 1 eV or more."}, "notes": ["The calculation keeps the crystal's symmetry, so it could miss a gap that needs orbitals or charges to order, or atoms to pair.", "The remaining notes are on the crystal's structure and ground state.", "Without a U, r²SCAN can turn an insulating sulfide or selenide with moments into a metal, as r²SCAN did GaV₄S₈ in our tests, though most such metals had no gap in HSE06 either.", "r²SCAN can give a metal moments that are too large, or that the real one lacks, and can choose the wrong order."], "values": {"band_gap_eV": 0.0}, "structure": {"cell": {"a": 5.37, "b": 3.435, "c": 6.37, "beta": 102.45}, "sites": [["Fe", "1a", 0, 0, 0], ["Fe", "1b", 0.4374, 0.5, 0.5513], ["Te", "1a", 0.767, 0, 0.3899], ["S", "1a", 0.1687, 0, 0.661], ["S", "1b", 0.2548, 0.5, 0.1836], ["S", "1b", 0.7105, 0.5, 0.875]], "relaxed_in": "r²SCAN", "starting_structure": "a calculated one from the Open Quantum Materials Database"}, "ground_state": {"method": "r²SCAN", "program": "dft", "energy_above_hull_meV_per_atom": 156, "band_gap_eV": 0.0, "band_gap_with_spin_orbit_eV": 0.0, "magnetic_order": "ferrimagnetic"}, "notes_on_the_results": {"notes": ["Neither spin has a gap at the Fermi level in HSE06."]}, "run_times": {"this_property": ["HSE06 single point with band energies, 2 runs (6 atoms, 150 k-points, bands at 11 k-points, spin-polarised): 61 to 71 s each on 16 vCPUs (AMD EPYC).", "PBEsol+U single point, 6 runs (6 atoms, 30 k-points, spin-polarised): 7 to 37 s each on 4 vCPUs (AMD EPYC), summing to 2.2 min.", "PBEsol+U search for the lowest filling of the orbitals (6 atoms, 30 k-points, spin-polarised, light settings): 49 s on 4 vCPUs (AMD EPYC).", "PBEsol+U single point, 2 runs (6 atoms, 30 k-points, spin-polarised): 6 to 25 s each on 4 vCPUs (AMD EPYC).", "Together these used 49 vCPU-minutes."]}}